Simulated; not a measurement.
{"formula": "C8H10N4NiO6S2", "space_group": "P-1", "property": "effective masses", "method": {"name": "r²SCAN+rVV10 without spin–orbit coupling or phonons, as the bare bands' conductivity masses, averaged over each edge's carriers at 300 K", "program": "The DFT code and BoltzTraP2 26.3.1", "known_error": "We have no test on magnets or on bands as narrow as its electrons', whose masses depend strongly on the functional, and whose real carriers often hop as small polarons."}, "notes": ["A carrier's mass is the harmonic mean over directions.", "The distance to the next band is the least at one k-point, among the states within 0.1 eV of the edge.", "A density-of-states mass is that of one band with both spins which would hold as many carriers.", "The moments are held in their order, which a real crystal may have lost at 300 K. Another order, even of nearly the same energy, can halve or double a heavy mass.", "Values are capped at 50 mₑ. A heavier mass is only rough, and the interpolation's noise can make it far too light.", "Coordinates of k are in the reciprocal axes of the conventional cell.", "The remaining notes are on the crystal's structure and ground state.", "Without a U, the gap in r²SCAN+rVV10 of a compound with moments on an open d shell can be several times too narrow.", "r²SCAN+rVV10 can choose the wrong magnetic order, or give one to a crystal that really has none."], "caution": "Some of these results are doubtful; see the notes after them.", "structure": {"cell": {"a": 6.906, "b": 6.887, "c": 7.143, "alpha": 91.32, "beta": 104.16, "gamma": 114.19}, "sites": [["Ni", "1a", 0, 0, 0], ["C", "2i", 0.1091, 0.8006, 0.6556], ["C", "2i", 0.1833, 0.6509, 0.7294], ["C", "2i", 0.2609, 0.8027, 0.3833], ["C", "2i", 0.3102, 0.5899, 0.6379], ["O", "2i", -0.0042, 0.1174, 0.2715], ["O", "2i", 0.2321, 0.2917, 0.9896], ["O", "2i", 0.399, 0.4653, 0.7], ["N", "2i", 0.149, 0.8665, 0.4812], ["N", "2i", 0.3447, 0.6698, 0.467], ["H", "2i", 0.0884, 0.9709, 0.4149], ["H", "2i", 0.1536, 0.5911, 0.8627], ["H", "2i", 0.2924, 0.3328, 0.8773], ["H", "2i", 0.3548, 0.3644, 0.1065], ["H", "2i", 0.4379, 0.6214, 0.4007], ["S", "2i", 0.2991, 0.888, 0.1699]], "relaxed_in": "r²SCAN+rVV10", "starting_structure": "a measured one from the Crystallography Open Database"}, "values": {"electron_mass_mₑ": 18, "electron_masses_by_direction_mₑ": {"at 17° from c": 10, "at 15° from [1−10]": 18, "at 20° from the normal to the bc plane": "over 50"}, "electron_density_of_states_mass_mₑ": 6.9, "effective_density_of_conduction_states_at_300_K_per_cm3": 4.6e+20, "conduction_bottom_at": "zone-boundary point k = (0.5, −0.5, 0)", "distance_to_the_next_conduction_band_of_its_spin_eV": 0.42, "distance_to_the_conduction_bottom_of_the_other_spin_eV": 0.79, "hole_mass_mₑ": 2.1, "hole_masses_by_direction_mₑ": {"at 3° from c": 1.2, "at 17° from [110]": 2.1, "at 8° from [1−10]": 8.3}, "hole_density_of_states_mass_mₑ": 1.7, "effective_density_of_valence_states_at_300_K_per_cm3": 5.6e+19, "valence_top_at": "zone-boundary point k = (0.5, −0.5, 0)", "distance_to_the_next_valence_band_of_its_spin_eV": 0.18, "distance_to_the_valence_top_of_the_other_spin_eV": 0.06}, "ground_state": {"method": "r²SCAN+rVV10", "program": "dft", "energy_above_hull_meV_per_atom": 128, "magnetic_order": "ferromagnetic", "kind_of_order_is_decided_in_this_method": false}, "notes_on_the_results": {"notes": ["Electrons, whose edge lies at the zone-boundary point k = (0.5, −0.5, 0): 10.3 mₑ at 17° from c, 17.5 at 15° from [1−10] and 68 at 20° from the normal to the bc plane, with a harmonic mean of 17.8. Their density-of-states mass, that of one band with both spins which would hold as many carriers as all their valleys do, is 6.93 mₑ. At the edge's own wavevector, the next band of its spin lies 0.56 eV higher. Among the states within 0.1 eV of the edge, that vertical distance falls to about 0.42 eV. The other spin's edge lies about 0.79 eV higher.", "HSE06 puts the conduction bottom at Γ, so the electrons' masses may differ from these.", "The remaining notes are on the crystal's structure and ground state.", "The magnetic order is undecided, since the lowest states are too close to rank with confidence.", "The gap depends on the order: in r²SCAN+rVV10 and on the same k-points, another state, with opposed spins and no net moment, has a gap that is 0.06 eV wider."]}, "run_times": {"this_property": ["r²SCAN+rVV10 single point with band energies, 5 runs (31 atoms, 160 k-points, spin-polarised): from 41 s (bands at 91 k-points) to 58 s (bands at 320 k-points) on 16 vCPUs (AMD EPYC), summing to 4.3 min.", "BoltzTraP2, band interpolation and Boltzmann transport (31 atoms, 7 bands, 482 irreducible k-points): 7 s on 4 vCPUs (Intel Xeon).", "Together these used 69 vCPU-minutes."]}}